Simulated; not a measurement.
{"formula": "MgNiRuSn", "space_group": "F-43m", "property": "band gap", "method": {"name": "HSE06, without phonons or spin–orbit coupling", "program": "dft", "known_error": "In our tests HSE06 closed several narrow gaps, of up to 0.3 eV, and an optical one of 0.75 eV. A zero can also be false where the real crystal has a lower symmetry."}, "structure": {"cell": {"a": 6.203}, "sites": [["Mg", "4a", 0, 0, 0], ["Ni", "4c", 0.25, 0.25, 0.25], ["Ru", "4d", 0.75, 0.75, 0.75], ["Sn", "4b", 0.5, 0.5, 0.5]], "relaxed_in": "r²SCAN", "starting_structure": "a calculated one from the Open Quantum Materials Database"}, "values": {"band_gap_eV": 0.0, "band_gap_with_spin_orbit_eV": null}, "ground_state": {"method": "r²SCAN", "program": "dft", "energy_above_hull_meV_per_atom": 44, "band_gap_eV": 0.0, "band_gap_with_spin_orbit_eV": 0.0, "magnetic_order": "none"}, "notes_on_the_results": {"notes": ["HSE06 with spin–orbit coupling wasn't run, since so plain a metal would have no gap with it either."]}, "run_times": {"this_property": ["HSE06 single point with band energies (4 atoms, 6×6×6 k-mesh, bands at 5 k-points): 11 s on 16 vCPUs (AMD EPYC)."]}}